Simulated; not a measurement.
{"formula": "Fe3PtAl4", "space_group": "Pmmm", "property": "magnetic ground state among collinear orders", "method": {"name": "r²SCAN", "program": "dft", "known_error": "On metals of V to Ni other than oxides and halides in our tests, it told rightly whether a magnet has a net moment or is an antiferromagnet in 82 of 96, made strong magnets' net moments 14% too large on average, and gave moments to 13 of 22 that have no magnetic order. Its competing phases and elements may have used any of our builds. Put on one zero, their energies agreed within 0.13 meV per atom in nine of ten, but about one magnetic run in fifty ended in another state."}, "notes": ["The moments are spins alone, and a site's is that within a sphere whose radius is about 0.4 of its atom's shortest bond.", "A label such as Fe1 counts that element's sites, in the structure's order.", "The values with spin–orbit coupling rest on a further run, with no atom moved and the spins started along c. All the others leave it out.", "r²SCAN puts the magnetic metals Cr, Fe and Co too low in energy beside many of their compounds, so one that has been made can seem unstable, most of all where that element is among its competing phases.", "Plain r²SCAN's moments in the antiferromagnetic metals that we tested were about right where the measured ones are large, but 1 to 2 μB too high where those are about 2 μB or less. Plain r²SCAN also gives moments, small or large, to many metals that have no magnetic order."], "caution": "Some of these results are doubtful; see the notes after them.", "structure": {"cell": {"a": 3.429, "b": 3.908, "c": 7.792}, "sites": [["Fe", "1a", 0, 0, 0], ["Fe", "2r", 0, 0.5, 0.2461], ["Pt", "1c", 0, 0, 0.5], ["Al", "1f", 0.5, 0.5, 0], ["Al", "1h", 0.5, 0.5, 0.5], ["Al", "2s", 0.5, 0, 0.2433]], "relaxed_in": "r²SCAN", "starting_structure": "a guess, made by putting other elements into a known structure and scaling its cell"}, "values": {"magnetic_order": "antiferromagnetic", "kind_of_order_is_decided_in_this_method": true, "net_moment_μB_per_formula_unit": 0.0, "site_moments_μB": {"Fe1": [2.18, -2.18], "Fe2": [2.17, -2.17]}, "with_spin_orbit": {"sizes_of_spin_moments_μB": {"Fe": 2.17}}, "without_it_on_the_same_k_points": {"sizes_of_spin_moments_μB": {"Fe": 2.17}}, "list_of_orders": [{"order": "the ground state's order (spins opposed in all of the Fe1–Fe2 pairs at 2.74 Å, none of the Fe1–Fe1 pairs at 3.39 Å and all of the Fe2–Fe2 pairs at 4.06 Å)", "energy_meV_per_magnetic_atom": -53}, {"order": "spins opposed in all of the Fe1–Fe2 pairs at 2.74 Å, none of the Fe1–Fe1 pairs at 3.39 Å and none of the Fe2–Fe2 pairs at 4.06 Å", "energy_meV_per_magnetic_atom": -30}, {"order": "parallel spins", "energy_meV_per_magnetic_atom": 0}]}, "ground_state": {"method": "r²SCAN", "program": "dft", "energy_above_hull_meV_per_atom": 73}, "notes_on_the_results": {"notes": ["By their coarse meshes of k-points, the list's energies can be several meV off.", "The crystal's relaxation moved far from the starting structure.", "Spins are opposed in all of the Fe1–Fe2 pairs at 2.74 Å and in none of the Fe1–Fe1 pairs at 3.43 Å. The spins form alternating (001) layers, 1.9 to 4.0 Å apart.", "This is the lowest state found from 28 collinear starts. The list's distances and energies, per Fe, are from rougher runs with fewer k-points, on the structure relaxed from parallel spins. With the two compared states relaxed and with the full k-points, this state lies 61 meV per Fe below parallel spins. The list leaves out further states, from +3.6 up."]}}